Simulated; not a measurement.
{"formula": "Mo2CrMn5B2", "space_group": "P4/mbm", "property": "magnetic ground state among collinear orders", "method": {"name": "r²SCAN", "program": "dft", "known_error": "On metals of V to Ni other than oxides and halides in our tests, it told rightly whether a magnet has a net moment or is an antiferromagnet in 82 of 96, made strong magnets' net moments 14% too large on average, and gave moments to 13 of 22 that have no magnetic order. Its competing phases and elements may have used any of our builds. Put on one zero, their energies agreed within 0.13 meV per atom in nine of ten, but about one magnetic run in fifty ended in another state."}, "notes": ["The moments are spins alone, and a site's is that within a sphere whose radius is about 0.4 of its atom's shortest bond.", "A label such as Mn1 counts that element's sites, in the structure's order.", "Moments that are too large can reverse the polarisation's sign, as they do in iron.", "r²SCAN puts the magnetic metals Cr, Fe and Co too low in energy beside many of their compounds, so one that has been made can seem unstable, most of all where that element is among its competing phases.", "In our tests r²SCAN made most magnetic metals' net moments too large, a few by over half. A weak moment can be several times too large, and even a large one may not be real."], "caution": "Some of these results are doubtful; see the notes after them.", "structure": {"cell": {"a": 8.546, "c": 3.127}, "sites": [["Mo", "4g", 0.1727, 0.6727, 0], ["Cr", "2a", 0, 0, 0], ["Mn", "2c", 0, 0.5, 0.5], ["Mn", "8j", 0.0678, 0.2133, 0.5], ["B", "4g", 0.3826, 0.8826, 0]], "relaxed_in": "r²SCAN", "starting_structure": "a calculated one from the Alexandria database"}, "values": {"magnetic_order": "ferrimagnetic", "kind_of_order_is_decided_in_this_method": false, "net_moment_μB_per_formula_unit": 0.74, "magnetisation_T": 0.075, "site_moments_μB": {"Mo": -0.05, "Cr": [1.98, -1.89], "Mn1": 1.19, "Mn2": [2.52, -2.72]}, "spin_polarisation_at_fermi_level_percent": -7, "list_of_orders": [{"order": "the ground state's order (spins opposed in all of the Cr–Mn2 pairs at 2.47 Å, half of the Mn1–Mn2 pairs at 2.52 Å and none of the Mn1–Mn1 pairs at 6.04 Å)", "energy_meV_per_magnetic_atom": -39}, {"order": "spins opposed in all of the Cr–Mn2 pairs at 2.47 Å, half of the Mn1–Mn2 pairs at 2.52 Å and all of the Mn1–Mn1 pairs at 6.04 Å", "energy_meV_per_magnetic_atom": -38}, {"order": "spins opposed in all of the Cr–Mn2 pairs at 2.47 Å, all of the Mn1–Mn2 pairs at 2.52 Å and none of the Mn1–Mn1 pairs at 6.04 Å", "energy_meV_per_magnetic_atom": -35}, {"order": "spins opposed in all of the Cr–Mn2 pairs at 2.47 Å, none of the Mn1–Mn2 pairs at 2.52 Å and none of the Mn1–Mn1 pairs at 6.04 Å", "energy_meV_per_magnetic_atom": 0}]}, "ground_state": {"method": "r²SCAN", "program": "dft", "energy_above_hull_meV_per_atom": 162}, "notes_on_the_results": {"notes": ["By their coarse meshes of k-points, the list's energies can be several meV off.", "The polarisation is averaged over about 0.1 eV, and is negative since it favours the minority spin.", "The magnetic order is undecided, since the lowest states are too close to rank with confidence. One of them has opposed spins and no net moment, and the values are for another. Spins are opposed in all of the Cr–Mn2 pairs at 2.47 Å and in half of the Mn1–Mn2 pairs at 2.52 Å.", "This is the lowest state found from 78 collinear starts. The list's distances and energies, per Cr or Mn atom, are from rougher runs with fewer k-points, on one structure close to the final one. With the two compared states relaxed and with the full k-points, this state lies 47 meV per Cr or Mn atom below the state that parallel spins led to. Some spins of a parallel start turned over by themselves, so there is no relaxed parallel state to compare with. The list leaves out further states, from +59 up.", "By our own fit to the orders' energies, the couplings compete. So a non-collinear order, which this search leaves out, may be lower.", "In its magnetic order, a distortion shifts atoms by up to 0.02 Å, which is averaged out in the structure that is given."]}}